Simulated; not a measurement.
{"formula": "Pd2Cu3Ag2", "space_group": "C2/m", "property": "electric field gradients and quadrupole couplings", "method": {"name": "r²SCAN", "program": "our DFT code", "known_error": "In our tests on 74 crystals, 83 quadrupole couplings of various elements lay typically 10% from the measured ones, and within 25% four times in five, though small ones can be far off."}, "notes": ["The gradients are for atoms at rest. Vzz is the tensor's principal value of largest size. A coupling is the size of eQVzz/h, for the isotope's tabulated quadrupole moment Q (Stone, IAEA, INDC(NDS)-0833, 2021). A site's number counts its element's sites in the structure's order.", "The gradient at Pd is what is left of large parts that cancel. In our repeats of gradients over 0.3 × 10²¹ V/m² that passed our other checks, our DFT code's and VASP's sizes differed by over a quarter at 3 of 36 sites of Pd and 12 of 55 of Pt."], "caution": "Some of these results are doubtful; see the notes after them.", "values": {"sites": {"Pd": {"Vzz_1e21_V_per_m2": -1.09, "asymmetry": 0.81, "isotope": "105Pd", "quadrupole_coupling_size_MHz": 17.4, "highest_NQR_line_MHz": 4.73}, "Cu1": {"Vzz_1e21_V_per_m2": 3.09, "asymmetry": 0.13, "Vzz_axis": "at 44° to its shortest bond (to Cu)", "isotope": "63Cu", "quadrupole_coupling_size_MHz": 16.4, "highest_NQR_line_MHz": 8.23}, "Cu2": {"Vzz_1e21_V_per_m2": -1.15, "asymmetry": 0.04, "Vzz_axis": "at 32° to its shortest bond (to Pd)", "isotope": "63Cu", "quadrupole_coupling_size_MHz": 6.13, "highest_NQR_line_MHz": 3.06}, "Ag": {"Vzz_1e21_V_per_m2": 1.12, "asymmetry": 0.91}}}, "structure": {"cell": {"a": 8.63, "b": 3.899, "c": 5.915, "beta": 95.86}, "sites": [["Pd", "4i", 0.4348, 0, 0.2577], ["Cu", "2a", 0, 0, 0], ["Cu", "4i", 0.2747, 0, 0.8683], ["Ag", "4i", 0.1454, 0, 0.4206]], "relaxed_in": "r²SCAN", "starting_structure": "a calculated one from the Alexandria database"}, "ground_state": {"method": "r²SCAN", "program": "our DFT code", "energy_above_hull_meV_per_atom": 53, "magnetic_order": "none"}, "notes_on_the_results": {"notes": ["By Löwdin's projections, Cu1's d orbitals hold 9.80 electrons, and dxy + dx²−y² − (dxz + dyz)/2 − dz² is 0.00, with z along the axis of Vzz; Cu2's d orbitals hold 9.81 electrons, and dxy + dx²−y² − (dxz + dyz)/2 − dz² is +0.01, with z along the axis of Vzz. These counts move charge from anions to cations, so they compare only between sites with like neighbours, and to about 0.03 electron. A positive imbalance makes Vzz more positive, but uneven p orbitals, which aren't counted, often outweigh it.", "At Pd and Ag, a coarser mesh of k-points may change the gradient by up to a quarter, or by 0.04 × 10²¹ V/m² where it is small.", "Where the asymmetry is near 1, Vzz's sign and axis say little."]}, "run_times": {"this_property": ["Our DFT code, r²SCAN single point with electric field gradients, 2 runs (7 atoms): 29 s (1,944 k-points) and 47 s (4,200 k-points) on 16 vCPUs (AMD EPYC).", "Our DFT code, r²SCAN single point (7 atoms, 972 k-points): 20 s on 16 vCPUs (AMD EPYC).", "Together these used 26 vCPU-minutes."]}}